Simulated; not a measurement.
{"material": "amorphous Ta₇₇Si₂₃", "nominal_atomic_percent": {"Si": 23.0, "Ta": 77.0}, "how_its_cells_were_made": "The learned potential PET-MAD-S 1.6 cooled 6 melts of about 100 atoms (starting temperature 3300 to 3700 K) at 36 to 40 K/ps, with its pressure corrected to DFT's, to 45% of their starting temperature, and then to 300 K in a few ps. VASP, in r²SCAN at one k-point, without spin, then relaxed each glass's atoms and volume at 0 K. So fast a quench leaves more disorder than a real glass has, and the composition may really crystallise or unmix.", "cell": "Number 6 of 6. One cell's values scatter about the glass's.", "atoms_in_the_cell": {"Si": 23, "Ta": 78}, "structure": {"method": "A learned potential's quench, relaxed in r²SCAN by VASP.", "cubic_cell_side_angstrom": 12.05, "positions_angstrom": {"Si": [[10.98, 5.11, 8.04], [2.0, 9.94, 6.15], [6.15, 4.2, 9.03], [10.84, 8.74, 11.83], [8.71, 2.75, 1.61], [3.52, 7.87, 3.96], [8.32, 7.74, 7.55], [3.0, 11.29, 2.5], [6.19, 0.99, 3.91], [11.13, 11.31, 3.26], [3.04, 2.88, 5.78], [7.96, 9.75, 2.75], [4.87, 9.06, 8.91], [2.15, 7.45, 9.51], [1.37, 0.82, 9.2], [4.26, 5.35, 0.14], [8.08, 1.07, 6.76], [9.87, 3.06, 9.81], [8.78, 11.07, 9.87], [4.53, 10.9, 7.26], [10.84, 2.68, 4.78], [7.58, 4.79, 3.97], [0.71, 5.44, 3.25]], "Ta": [[11.85, 1.55, 11.35], [8.51, 0.2, 2.38], [7.44, 1.98, 9.1], [8.3, 2.36, 4.35], [7.22, 8.75, 9.89], [7.41, 11.2, 5.08], [10.2, 0.24, 5.47], [5.43, 1.46, 6.41], [2.01, 11.45, 11.53], [10.2, 4.57, 2.99], [4.06, 7.72, 11.24], [8.24, 7.05, 2.93], [6.76, 11.42, 8.35], [9.36, 10.27, 7.34], [11.52, 9.65, 5.22], [1.2, 12.04, 4.51], [8.72, 5.66, 9.17], [10.33, 4.18, 0.03], [9.01, 5.64, 5.87], [6.34, 9.16, 6.65], [4.09, 10.59, 4.73], [4.48, 4.75, 6.83], [9.95, 8.5, 9.5], [2.49, 10.27, 9.04], [10.35, 9.06, 2.26], [11.64, 6.62, 10.16], [2.42, 2.32, 11.18], [1.33, 7.42, 5.28], [1.78, 5.38, 11.21], [1.24, 9.41, 2.98], [6.47, 6.08, 10.93], [5.1, 6.4, 2.41], [9.74, 3.07, 7.11], [5.07, 3.06, 11.15], [11.5, 10.83, 10.11], [3.07, 5.31, 4.5], [0.45, 3.52, 9.38], [0.21, 11.43, 7.3], [11.65, 6.67, 1.17], [10.78, 7.35, 6.91], [11.93, 4.89, 5.59], [0.46, 2.18, 6.78], [8.63, 10.14, 0.2], [3.15, 2.92, 8.47], [1.36, 8.65, 11.71], [4.14, 0.71, 0.57], [3.87, 5.48, 9.46], [2.41, 6.64, 1.76], [10.27, 0.83, 8.57], [7.1, 3.78, 6.65], [5.31, 3.62, 4.17], [5.95, 8.76, 3.82], [4.28, 0.52, 9.5], [6.08, 6.66, 8.15], [7.74, 3.57, 11.28], [5.08, 10.3, 11.22], [8.71, 8.65, 5.1], [6.69, 0.44, 11.41], [0.7, 3.81, 1.15], [1.52, 1.13, 1.66], [6.18, 2.21, 1.67], [6.59, 8.37, 0.84], [11.37, 11.24, 0.78], [10.96, 7.14, 4.04], [3.9, 9.11, 1.65], [5.98, 6.46, 5.26], [7.26, 4.91, 1.38], [3.49, 3.47, 1.69], [5.85, 11.15, 2.11], [8.99, 6.79, 11.96], [0.55, 8.72, 8.0], [9.29, 1.02, 11.66], [1.55, 5.66, 7.68], [10.94, 1.75, 2.33], [3.58, 7.7, 6.95], [3.73, 1.36, 3.64], [1.13, 2.97, 3.82], [2.74, 0.49, 6.82]]}}, "density": {"method": "The volume that VASP's r²SCAN gave after the learned potential's quench.", "known_error": "Against 31 measured amorphous metals it was 3% high on average, and its root-mean-square error in a change was 9%.", "g_per_cm3": 14.0}, "resistivity": {"method": "Calculated by the Kubo–Greenwood formula, in r²SCAN without spin, by our plane-wave PAW DFT code, at 500 eV on a shifted 3×3×3 mesh. The formula's delta function is broadened to a half-width of 0.1 eV at 1/e of its height. The conductivity is averaged over the axes. The structure is VASP's relaxed one, with no thermal motion, so the temperature enters only by the Fermi function. Spin–orbit coupling, localisation beyond the cell, and a real sample's impurities, voids and surfaces are left out.", "known_error": "It narrowly missed our bar on 93 measured amorphous metals with under 40% of Mn, Fe and Co. It was about 10% low on average, and the root-mean-square error of the logarithm was 26% (32% among films), against 53% for one constant. By a split made afterwards, the 71 that are based on transition metals give 21% against 28%, with 83% of clearly different pairs in the right order, where our bar is 85%. All ten that measure over 300 µΩ cm came out at 0.4 to 0.7 of that. Only one of the 93 held nitrogen, and none was a boride or phosphide of an early transition metal.", "cautions": ["Some of these results are doubtful; see the notes after them."], "at_300_k_microohm_cm": 190.0, "at_other_broadenings_microohm_cm": {"0.05 eV": 217.0, "0.2 eV": 180.0, "0.4 eV": 176.0}, "notes_on_the_results": {"cautions": ["In this cell, the program found no broadening at which the conductivity is level at 300 K.", "Among the checked alloys that were calculated at 100 to 200 µΩ cm, one constant did as well as this method (22%), so a small difference from another such alloy may not be real."]}}, "density_of_states": {"method": "Our sums over the same levels, in r²SCAN without spin, by our plane-wave PAW DFT code, each broadened by exp(−x²/s²) with s = 0.15 eV, and counting both spins.", "known_error": "It wasn't checked against measurements. A measured Sommerfeld coefficient is larger than the bare one, by the electrons' coupling to vibrations and spins.", "at_the_fermi_level_per_ev_and_atom": 0.59}, "run_times": ["r²SCAN ground state and Kubo–Greenwood sums in our DFT code (101 atoms): 285 s on 16 vCPUs (AMD EPYC)."]}